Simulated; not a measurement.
{"formula": "Bi8Se9", "space_group": "R-3m", "property": "dilute substitutional solute", "of": {"solute": "Si"}, "method": {"name": "r²SCAN+rVV10 supercell, relaxed in a fixed cell and corrected for its strain", "program": "dft", "known_error": "In pure non-magnetic metals, plain r²SCAN missed 22 measured heats of solution by 0.13 eV on average and up to 0.5, 32 changes of volume by 0.6 Å³ and up to 3.8, with transition metals' the worst, and 18 bindings with a vacancy by 0.07 eV and up to 0.2, and all three heats at saturation were 0.3 to 0.7 eV too high; no compound was checked."}, "notes": ["One atom of Si took the place of one of Bi or Se in a supercell of 136 atoms that repeats every 11.1 Å, and the atoms were relaxed in the fixed cell. Each of nine unlike sites was calculated.", "An element's sites are numbered in the order in which the structure lists them.", "The values leave out spin–orbit coupling."], "caution": "Some of these results are doubtful; see the notes after them.", "structure": {"cell": {"a": 4.19, "c": 99.802}, "sites": [["Bi", "6c", 0, 0, 0.1154], ["Bi", "6c", 0, 0, 0.1755], ["Bi", "6c", 0, 0, 0.3525], ["Bi", "6c", 0, 0, 0.4106], ["Se", "3a", 0, 0, 0], ["Se", "6c", 0, 0, 0.0621], ["Se", "6c", 0, 0, 0.2367], ["Se", "6c", 0, 0, 0.2989], ["Se", "6c", 0, 0, 0.4643]], "relaxed_in": "r²SCAN+rVV10", "starting_structure": "a calculated one from the Materials Project"}, "values": {"replaces": "Bi", "site": ["Bi", "6c", 0, 0, 0.1154], "heat_of_solution_from_its_element_eV": 1.01, "chemical_potential_of_the_replaced_atom_for_that_heat_from_its_element_eV": 0.0, "heat_of_solution_at_saturation_eV": 1.21, "change_of_volume_Å3_per_solute_atom": -15.2}, "ground_state": {"method": "r²SCAN+rVV10", "program": "dft", "energy_above_hull_meV_per_atom": 4, "magnetic_order": "none"}, "notes_on_the_results": {"notes": ["Its heat of solution on Bi1 is 1.01 eV, counted from Si (space group Fd-3m). That is for the growth of the host that favours the solute most, with a chemical potential, counted from the element at 0 K, of 0.00 eV for Bi, in equilibrium with elemental Bi. The heat would be 1.02 eV on Bi4, 1.22 eV on Bi3, 1.27 eV on Se5, 1.37 eV on Bi2, 1.46 eV on Se3, 1.66 eV on Se2, 1.94 eV on Se4 and 2.09 eV on Se1, in the growth that favours each. At saturation the heat on Bi1 is 1.21 eV, with chemical potentials, counted from the elements at 0 K, of −0.19 eV for Si and 0.00 eV for Bi, in equilibrium with solid Bi₂Se₃ from the Materials Project and solid BiSiSe₃ (structure by analogy). That heat depends on how stable solid BiSiSe₃ really is, for which only a predicted structure was used. The higher the heat at saturation, the less dissolves.", "With the Si on Bi1, relaxing moves the nearest atoms: 6 Se by between 0.29 Å inwards and 0.04 Å outwards. The Si ends 0.17 Å off the site, and as nearest neighbours has 6 Se at 2.51 to 3.21 Å. By the cell's stress and the host's bulk modulus, each atom of Si would shrink the crystal by 15.2 Å³, or 51% of a mean atom's volume. The solute is set against the supercell relaxed without it, which lies 0.03 eV above the undistorted crystal. This state has no moments, and no run started with one on the solute.", "On Bi4 the Si would change the volume by −15.8 Å³, has next to no moment, and has 6 Se at 2.52 to 3.21 Å. On Bi3 it would change the volume by −12.9 Å³, has next to no moment, and has 6 Se at 2.44 to 3.25 Å. On Se5 it would change the volume by −13.4 Å³, has next to no moment, and has 6 Bi at 2.78 to 3.32 Å. On Bi2 it would change the volume by −3.5 Å³, has next to no moment, and has 3 Bi at 2.65 Å.", "No site between the atoms was calculated. Each cell was relaxed again after the Si had been pushed 0.3 Å off its place, so that no symmetry could hold it. That gained no more than 0.02 eV. A lower form may still have been missed. Zero-point motion and the entropy of vibrations are left out.", "Only the neutral solute was calculated. The host's bands only touch or overlap slightly, so the real crystal may have a gap, and a charged solute may then cost less.", "The remaining notes are on the crystal's structure and ground state.", "The ground state's bands, in r²SCAN+rVV10, touch or overlap only slightly, and that functional can close a real gap.", "Spin–orbit coupling takes the ground state's density of states at the Fermi level from 0.04 to 0.09 per eV per atom."]}, "run_times": {"this_property": ["Choice of a supercell: 2 s on 16 vCPUs (AMD EPYC).", "r²SCAN+rVV10 single point (17 atoms, 96 k-points): 29 s on 16 vCPUs (AMD EPYC).", "r²SCAN+rVV10 single point, 32 runs: from 28 s (17 atoms, 96 k-points) to 12 min (136 atoms, 12 k-points, spin-polarised) on 16 vCPUs (AMD EPYC), summing to 2.8 h.", "r²SCAN+rVV10 relaxation in a fixed cell, 31 runs (136 atoms, 4 k-points): from 2.6 min (7 steps) to 10 min (spin-polarised, 7 steps) on 16 vCPUs, summing to 2.5 h.", "Together these used 85 vCPU-hours.", "Its runs, timed or not, include those on the perfect crystal, but not any shared ones behind its elements' energies and its competing phases."]}}